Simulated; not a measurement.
{"series": "Selective deposition: a molecule's loss from a layer of SiMe₂(nOct)(NMe₂) [(dimethylamino)dimethyl(octyl)silane] on bare Cu(111), by each co-reactant", "what_changes": "the co-reactant", "about": "These values are gathered from the members' own records, and the series may have further members that aren't given here. A pair of members is compared in the methods that have both. The methods disagree on it if two put it in opposite orders, each by more than any stated margin, and it's otherwise too close to tell if one is within that margin. Signs are counted likewise. A percentage is null where the mean size is within the margin. Agreement between methods doesn't show that they're right.", "quantities": [{"quantity": "the energy of the fastest reaction's top, from the reactants, in eV", "methods_and_checks": ["Each member is the first loss from one small, full layer, of a molecule from its better-held half (or of the nearest pairs, for a disulfide). A molecule's going back as it came is left out of the losses by heat. Which sorts were searched depends on what lies near those molecules, such as a proton of the face's, so a difference between members may be their packings' doing. A lower path, or another reaction altogether, may exist. Plane-wave PAW DFT on slabs in the DFT code. Learned potentials proposed the structures, r²SCAN+rVV10 converged them, and any other method is a single point on those. Energies have no zero-point terms. The fastest of the searched reactions is taken for each member, by transition-state theory at 250 °C and 10 Pa, so its sort can change along the series. No rate can exceed the gas's collisions with a site. A star marks what is bound to the surface, and an amorphous face is one small patch, whose sites may not be typical. A product can fall back until its by-product leaves, or until a further step uses it up, which is assumed to take a second. An H atom that splits off an arriving molecule on a metal is assumed not to return. This method's transition states missed our check against measurements: r²SCAN+rVV10 put 18 of 19, mostly of small molecules on silicon and metals, lower against the gas than experiments do, and was off by 0.38 eV on average (76% of their mean size, or 3.7 decades in a rate at 250 °C), and rev-vdW-DF2 by 0.30 eV (59%). A second check judged r²SCAN+rVV10's mean errors by pass marks that we fixed beforehand. Its measurements are mostly of small molecules, and its desorptions mostly of weakly bound ones, near 200 K. The 55 free-energy barriers to desorption from metals were 22% off, mostly too high, which passes, but is no better than guessing one value for all (rev-vdW-DF2 was 30% off, mostly too low, and misses). Without Au and Ag r²SCAN+rVV10's error is 32%, which would miss. The 31 on bare oxides and graphite were 18% off, which passes (rev-vdW-DF2 was 29% off, and misses). The 20 prefactors of desorption were 1.5 decades off, mostly too high, which only just passes, but is no better than guessing one value for all. The 16 free-energy barriers to a first reaction on metals were 26% off, mostly too low, which misses (rev-vdW-DF2 was 26% off, mostly too low, and misses). The 14 free-energy barriers to a layer's decomposition on metals were 51% off, mostly too high, which misses, and is no better than guessing one value for all (rev-vdW-DF2 was 50% off, and misses). The worst was four times too high, in a perfect layer that left its fragments no free site, and 3 more layers gave no value. The 10 chances that a precursor reacts at a collision were 4.2 decades off, too high in 8, which misses, and is no better than guessing one value for all (rev-vdW-DF2 was 4.0 decades off, too high in 8, and misses). About half of those references are our estimates from the dose that saturates a face, whereas the calculation is for its best site. The 12 chances that H₂ or CH₄ reacts at a collision with a metal were 1.6 decades off, too high in 12, which passes (rev-vdW-DF2 was 1.0 decades off, too high in 10, and passes). The 43 full layers' densities were 27% off, which misses. On metals the outcome was right for 42 of 43 molecules that react on heating, and 18 of 27 that leave whole, which misses. Another 5 of its slowest cases hadn't ended. No rate was checked for a precursor of Mo, Ru or Hf, on a native oxide, or for any precursor on a layer. These are calculated steps on ideal slabs, and no forecast of whether or where a film grows, even where the methods agree. A rule that we built on such steps called 22 of 50 published cases of selective deposition rightly (44%), where always saying “no selectivity” gets 25."], "members": [{"member": "H₂ [hydrogen]", "note": "C₁₂H₂₈NSi* + H₂ → SiMe₂(nOct)(NMe₂) + H*. In r²SCAN+rVV10 its products lie 0.29 eV above that top, which can matter more to its rate. Its cell is the wider one.", "r²SCAN+rVV10": 0.42, "rev-vdW-DF2": 0.6, "optB88-vdW": 0.69}, {"member": "H₂O [water]", "note": "C₁₂H₂₈NSi* + H₂O → SiMe₂(nOct)(NMe₂) + OH*. In r²SCAN+rVV10 its products lie 0.38 eV above that top, which can matter more to its rate. Its cell is the wider one.", "r²SCAN+rVV10": 0.63, "rev-vdW-DF2": 0.7, "optB88-vdW": 0.62}], "agreement": {"margin": 0.03, "all methods": {"on_each_member's_sign": {"agree": 2, "disagree": 0}, "on_each_pair's_order": {"agree": 0, "disagree": 1}}, "rev-vdW-DF2 against r²SCAN+rVV10": {"on_each_member's_sign": {"agree": 2, "disagree": 0}, "on_each_pair's_order": {"agree": 1, "disagree": 0}, "mean_difference": 0.125, "mean_absolute_difference_as_percent_of_the_mean_size": 23.8, "mean_absolute_difference_in_changes_between_members_as_percent_of_their_mean_size": 52.4}, "optB88-vdW against r²SCAN+rVV10": {"on_each_member's_sign": {"agree": 2, "disagree": 0}, "on_each_pair's_order": {"agree": 0, "disagree": 1}, "mean_difference": 0.13, "mean_absolute_difference_as_percent_of_the_mean_size": 26.7, "mean_absolute_difference_in_changes_between_members_as_percent_of_their_mean_size": 133.3}}}, {"quantity": "the fastest reaction's effective free-energy barrier G at 250 °C and 10 Pa, in eV, such that its rate for a site is (kT/h) exp(−G/kT)", "methods_and_checks": ["Each member is the first loss from one small, full layer, of a molecule from its better-held half (or of the nearest pairs, for a disulfide). A molecule's going back as it came is left out of the losses by heat. Which sorts were searched depends on what lies near those molecules, such as a proton of the face's, so a difference between members may be their packings' doing. A lower path, or another reaction altogether, may exist. Plane-wave PAW DFT on slabs in the DFT code. Learned potentials proposed the structures, r²SCAN+rVV10 converged them, and any other method is a single point on those. Energies have no zero-point terms. The fastest of the searched reactions is taken for each member, by transition-state theory at 250 °C and 10 Pa, so its sort can change along the series. No rate can exceed the gas's collisions with a site. A star marks what is bound to the surface, and an amorphous face is one small patch, whose sites may not be typical. A product can fall back until its by-product leaves, or until a further step uses it up, which is assumed to take a second. An H atom that splits off an arriving molecule on a metal is assumed not to return. This method's transition states missed our check against measurements: r²SCAN+rVV10 put 18 of 19, mostly of small molecules on silicon and metals, lower against the gas than experiments do, and was off by 0.38 eV on average (76% of their mean size, or 3.7 decades in a rate at 250 °C), and rev-vdW-DF2 by 0.30 eV (59%). A second check judged r²SCAN+rVV10's mean errors by pass marks that we fixed beforehand. Its measurements are mostly of small molecules, and its desorptions mostly of weakly bound ones, near 200 K. The 55 free-energy barriers to desorption from metals were 22% off, mostly too high, which passes, but is no better than guessing one value for all (rev-vdW-DF2 was 30% off, mostly too low, and misses). Without Au and Ag r²SCAN+rVV10's error is 32%, which would miss. The 31 on bare oxides and graphite were 18% off, which passes (rev-vdW-DF2 was 29% off, and misses). The 20 prefactors of desorption were 1.5 decades off, mostly too high, which only just passes, but is no better than guessing one value for all. The 16 free-energy barriers to a first reaction on metals were 26% off, mostly too low, which misses (rev-vdW-DF2 was 26% off, mostly too low, and misses). The 14 free-energy barriers to a layer's decomposition on metals were 51% off, mostly too high, which misses, and is no better than guessing one value for all (rev-vdW-DF2 was 50% off, and misses). The worst was four times too high, in a perfect layer that left its fragments no free site, and 3 more layers gave no value. The 10 chances that a precursor reacts at a collision were 4.2 decades off, too high in 8, which misses, and is no better than guessing one value for all (rev-vdW-DF2 was 4.0 decades off, too high in 8, and misses). About half of those references are our estimates from the dose that saturates a face, whereas the calculation is for its best site. The 12 chances that H₂ or CH₄ reacts at a collision with a metal were 1.6 decades off, too high in 12, which passes (rev-vdW-DF2 was 1.0 decades off, too high in 10, and passes). The 43 full layers' densities were 27% off, which misses. On metals the outcome was right for 42 of 43 molecules that react on heating, and 18 of 27 that leave whole, which misses. Another 5 of its slowest cases hadn't ended. No rate was checked for a precursor of Mo, Ru or Hf, on a native oxide, or for any precursor on a layer. These are calculated steps on ideal slabs, and no forecast of whether or where a film grows, even where the methods agree. A rule that we built on such steps called 22 of 50 published cases of selective deposition rightly (44%), where always saying “no selectivity” gets 25."], "members": [{"member": "H₂ [hydrogen]", "note": "C₁₂H₂₈NSi* + H₂ → SiMe₂(nOct)(NMe₂) + H*. In r²SCAN+rVV10 its products lie 0.29 eV above that top, which can matter more to its rate. In r²SCAN+rVV10 that rate is 10^-0.5 s⁻¹. Its cell is the wider one.", "r²SCAN+rVV10": 1.41, "rev-vdW-DF2": 1.58, "optB88-vdW": 1.68}, {"member": "H₂O [water]", "note": "C₁₂H₂₈NSi* + H₂O → SiMe₂(nOct)(NMe₂) + OH*. In r²SCAN+rVV10 its products lie 0.38 eV above that top, which can matter more to its rate. In r²SCAN+rVV10 that rate is 10^-4.3 s⁻¹. Its cell is the wider one.", "r²SCAN+rVV10": 1.8, "rev-vdW-DF2": 1.87, "optB88-vdW": 1.79}], "agreement": {"margin": 0.05, "all methods": {"on_each_member's_sign": {"agree": 2, "disagree": 0}, "on_each_pair's_order": {"agree": 1, "disagree": 0}}, "rev-vdW-DF2 against r²SCAN+rVV10": {"on_each_member's_sign": {"agree": 2, "disagree": 0}, "on_each_pair's_order": {"agree": 1, "disagree": 0}, "mean_difference": 0.12, "mean_absolute_difference_as_percent_of_the_mean_size": 7.5, "mean_absolute_difference_in_changes_between_members_as_percent_of_their_mean_size": 25.6}, "optB88-vdW against r²SCAN+rVV10": {"on_each_member's_sign": {"agree": 2, "disagree": 0}, "on_each_pair's_order": {"agree": 1, "disagree": 0}, "mean_difference": 0.13, "mean_absolute_difference_as_percent_of_the_mean_size": 8.7, "mean_absolute_difference_in_changes_between_members_as_percent_of_their_mean_size": 71.8}}}]}